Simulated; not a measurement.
{"material": "amorphous SiO₂/largely crystalline HfO₂ with an oxide layer of 75% Ho and 25% Gd", "family": "dipole layers between amorphous silica and largely crystalline hafnia", "design": {"dopant": "Ho", "codopant": "Gd", "share": 25}, "added_cations_1e14_per_cm2": {"Gd": 1.81, "Ho": 5.44}, "method": "Learned potentials made this structure. NEP89 quenched the two films, and PET-MAD relaxed them, and then, with every mass set to 25 u, melted the middle of the stack at 5000 K, held it at 3200 K for 4.5 ps, cooled it to 1400 K in 9 ps and then to 100 K, and relaxed it. r²SCAN in VASP at 420 eV (PAW, Γ point, dipole correction) then relaxed it for up to 12 steps, towards 0.12 eV/Å. Atoms tagged 0 stayed where the potentials put them, and those tagged 2 moved as one body. A threshold shift is the vacuum step of a blank, which is the same stack with a layer of HfO₂, less this stack's. The learned potential is poor for open 4f shells, so it melted Y in place of Gd, and only the DFT relaxation tells the two apart. There Gd is trivalent, with its 4f electrons held in the core, so their levels are left out of the gap. The learned potential is poor for open 4f shells, so it melted Y in place of Ho, and only the DFT relaxation tells the two apart. There Ho is trivalent, with its 4f electrons held in the core, so their levels are left out of the gap. Our DFT code has no PAW file of Eu, Gd or Yb with 4f in the core, so VASP calculated these cells. The undoped ones are our DFT code's.", "check_against_measurements": "This method missed its check: for six elements, differences between mean shifts were 0.32 V off, where 0.25 was allowed and predicting no change gives 0.44. That supports a large change's direction, and not its size. The other quantities are unchecked. Measured with Gd alone, in other stacks: about −0.35 V from a cap of unknown dose, though +0.11 V without the gate's silicon overlayer (Caraveo-Frescas et al., Applied Physics Letters, 2012). No measured shift was compared for Ho.", "limits": "There is no silicon channel, gate metal or fixed charge, and the layer was put at the interface by hand. The potentials have no explicit long-range electrostatics. PET-MAD's energies favour large dipoles more than r²SCAN's do, so it probably exaggerates differences between layers. The slab's free faces can set its gap. The melt's height is fixed by an assumed volume for each oxide, which the added thickness mostly repeats.", "note": "This is one small glass. Its step scatters from glass to glass by 0.6 to 1.2 V, depending on the layer, so only the mean of many is a prediction. A state's shares are of its weight inside VASP's PAW spheres, and another division would give other shares.", "caution": "Some of these results are doubtful; see the notes after them.", "zero_of_the_shifts": "The blank only adds HfO₂ to HfO₂, which should shift nothing, yet its vacuum step lies 0.26 ± 0.05 V from that of the stack with no layer, for an unknown cause. So the zero of these shifts is unsure by about that much, and those from the blank were mostly more negative than the measured ones. This layer's mean shift is negative from the blank and positive from the stack with no layer, so the calculation doesn't show which way it moves a threshold.", "threshold_shift_of_all_cells_V": {"mean": -0.245, "standard_error": 0.076, "cells": 127, "mean_from_the_stack_with_no_layer": 0.015}, "r2SCAN": {"vacuum_step_hafnia_less_silica_eV": -2.474, "slab_gap_eV": 4.065, "highest_filled_state_shares": {"Si": 0.0, "O": 0.94, "Hf": 0.02, "Gd": 0.02, "Ho": 0.02}, "lowest_empty_state_shares": {"Si": 0.0, "O": 0.15, "Hf": 0.85, "Gd": 0.0, "Ho": 0.0}, "threshold_shift_V": 0.78, "largest_force_left_eV_per_angstrom": 0.755, "dopants": {"Gd": {"effective_coordination_number": 5.17, "oxygen_bond_angstrom": 2.288, "share_of_its_oxygens_on_Si": 0.67, "share_of_its_oxygens_on_Hf": 0.33}, "Ho": {"effective_coordination_number": 4.93, "oxygen_bond_angstrom": 2.221, "share_of_its_oxygens_on_Si": 0.46, "share_of_its_oxygens_on_Hf": 0.54}}, "Si_O_Si_bridges": 40, "oxygens_on_one_Si": 16, "O_O_bonds": 0}, "structure_from_the_learned_potentials": {"cell_angstrom": [10.5, 10.5, 29.0], "elements": "Si O O O O O Si O O O O O Si Si O Si O O O Si O O O Si O Si Si Si O O Si Si O Si Si Si O O O Si Si O Si O O Si O O O O O Si O Si O O O O Si O Si O Si O O O O O O O O O O O O O O O Hf Hf O O O O O Hf Hf Hf Hf O O O O O O O Hf O Hf Hf O Hf O Hf Hf O O O O O Hf O O O O O O Hf O O O Hf O O Hf Hf O Hf O O Hf O Hf Hf O Hf O O O O O O Hf Hf Gd O Ho O Ho Gd O O Ho O O O O O O O O Ho Ho Ho", "tags": "11011111001111111000010010000111011000100000100000101010101000101110011111122212122121211121221121222221222111211212211212111112221221221112221111111111111111111111", "positions_angstrom": [[10.005, 1.617, 11.55], [1.008, 7.632, 13.842], [5.498, 1.942, 7.616], [7.39, 5.003, 11.777], [10.408, 0.147, 12.105], [3.65, 7.928, 9.812], [2.614, 6.806, 9.261], [7.688, 1.836, 16.578], [8.62, 5.064, 6.517], [3.021, 6.167, 7.823], [1.455, 10.441, 18.319], [5.282, 1.867, 12.01], [5.138, 8.265, 10.411], [0.67, 3.235, 13.731], [5.971, 6.949, 10.842], [0.245, 6.182, 14.002], [7.549, 4.761, 14.237], [2.45, 4.68, 5.614], [6.457, 4.384, 7.845], [3.416, 8.642, 6.078], [3.221, 0.674, 7.256], [7.763, 5.751, 9.275], [1.993, 8.897, 6.874], [6.089, 3.212, 6.794], [10.224, 6.182, 15.522], [8.752, 9.887, 7.139], [2.376, 6.126, 6.308], [6.188, 8.374, 7.628], [5.011, 3.895, 5.791], [3.901, 1.425, 9.692], [3.82, 4.727, 11.121], [3.839, 1.734, 11.318], [9.232, 0.253, 5.839], [7.968, 5.866, 13.065], [6.376, 4.717, 15.385], [0.744, 7.982, 7.4], [3.233, 3.182, 7.609], [9.786, 8.64, 7.311], [1.162, 7.533, 8.945], [7.53, 5.58, 7.632], [8.826, 3.444, 6.418], [0.48, 1.343, 7.457], [0.002, 1.269, 5.897], [3.533, 9.895, 5.047], [2.675, 5.593, 10.319], [3.462, 3.5, 6.01], [7.404, 2.807, 5.946], [4.726, 8.61, 7.011], [8.807, 0.345, 8.458], [3.287, 2.171, 5.103], [7.424, 7.325, 13.329], [3.953, 1.818, 8.158], [0.467, 2.773, 12.225], [2.821, 0.724, 5.65], [3.194, 3.252, 11.35], [9.991, 2.781, 5.49], [8.468, 1.918, 11.815], [9.069, 2.975, 7.96], [6.605, 5.533, 10.441], [6.768, 6.92, 7.21], [9.789, 1.638, 8.517], [0.836, 6.633, 6.47], [2.062, 1.461, 15.504], [7.237, 9.408, 6.965], [2.903, 0.652, 12.054], [10.384, 1.8, 9.974], [1.202, 4.82, 13.796], [3.229, 7.18, 5.396], [1.272, 0.677, 5.136], [9.579, 5.889, 12.914], [9.985, 2.695, 14.648], [6.059, 8.794, 9.172], [0.991, 5.184, 19.607], [9.032, 5.454, 20.304], [9.159, 8.932, 20.07], [10.155, 5.366, 23.904], [2.098, 5.372, 23.943], [7.666, 3.624, 22.135], [2.677, 1.638, 18.29], [0.95, 0.116, 23.524], [9.078, 1.838, 20.358], [10.193, 3.616, 21.946], [2.1, 8.865, 23.943], [6.988, 4.708, 16.862], [4.9, 5.378, 23.885], [0.084, 0.136, 19.851], [3.531, 8.87, 22.408], [10.289, 3.622, 19.907], [4.284, 7.52, 16.166], [3.925, 8.819, 20.273], [4.902, 1.877, 23.886], [1.172, 8.838, 20.194], [10.192, 7.118, 21.947], [4.941, 7.122, 21.926], [9.33, 0.422, 18.283], [6.311, 5.202, 19.641], [8.783, 5.374, 22.431], [6.699, 10.484, 18.13], [8.783, 1.874, 22.43], [0.951, 7.118, 23.525], [7.668, 7.126, 22.135], [6.191, 0.126, 23.518], [4.9, 8.875, 23.882], [2.637, 8.87, 18.652], [0.952, 3.617, 23.525], [2.412, 0.118, 22.125], [4.94, 3.621, 21.93], [2.701, 8.676, 16.519], [4.072, 5.379, 12.57], [3.824, 5.414, 20.232], [6.193, 3.625, 23.518], [1.09, 2.088, 19.611], [2.142, 2.637, 14.345], [7.34, 5.375, 23.948], [4.031, 0.037, 18.339], [2.415, 3.621, 22.128], [10.156, 8.874, 23.902], [8.095, 8.907, 18.271], [6.788, 7.302, 18.158], [2.102, 1.867, 23.943], [9.108, 9.202, 16.485], [6.193, 7.125, 23.515], [9.294, 7.057, 18.22], [4.151, 7.24, 18.191], [5.41, 7.168, 19.816], [7.907, 5.529, 18.402], [1.364, 7.302, 18.227], [3.532, 1.87, 22.411], [7.343, 1.877, 23.953], [7.665, 0.127, 22.136], [4.893, 3.637, 19.854], [7.34, 8.877, 23.949], [3.531, 5.373, 22.41], [5.349, 0.059, 19.83], [2.412, 7.121, 22.123], [8.783, 8.876, 22.429], [6.452, 8.88, 20.095], [1.204, 2.031, 16.786], [3.768, 1.835, 20.262], [4.939, 0.124, 21.929], [10.16, 1.867, 23.899], [10.191, 0.114, 21.944], [0.035, 7.1, 19.823], [7.912, 1.84, 18.526], [3.546, 4.577, 14.41], [1.231, 0.179, 14.915], [5.744, 0.722, 16.042], [6.92, 0.611, 14.24], [6.379, 9.168, 13.371], [9.586, 0.961, 15.908], [2.92, 5.946, 16.048], [5.498, 3.391, 14.964], [6.939, 2.538, 13.066], [8.934, 3.643, 18.412], [5.072, 9.189, 11.699], [5.352, 5.979, 15.225], [3.526, 1.316, 16.172], [3.678, 3.484, 18.22], [5.255, 4.609, 10.273], [5.31, 9.055, 15.327], [6.237, 2.066, 19.619], [2.647, 5.463, 18.194], [1.588, 9.75, 12.85], [0.494, 8.012, 16.199]]}, "structure_after_r2SCAN": {"cell_angstrom": [10.5, 10.5, 29.0], "elements": "Si O O O O O Si O O O O O Si Si O Si O O O Si O O O Si O Si Si Si O O Si Si O Si Si Si O O O Si Si O Si O O Si O O O O O Si O Si O O O O Si O Si O Si O O O O O O O O O O O O O O O Hf Hf O O O O O Hf Hf Hf Hf O O O O O O O Hf O Hf Hf O Hf O Hf Hf O O O O O Hf O O O O O O Hf O O O Hf O O Hf Hf O Hf O O Hf O Hf Hf O Hf O O O O O O Hf Hf Gd O Ho O Ho Gd O O Ho O O O O O O O O Ho Ho Ho", "tags": "11011111001111111000010010000111011000100000100000101010101000101110011111122212122121211121221121222221222111211212211212111112221221221112221111111111111111111111", "positions_angstrom": [[9.862, 2.346, 11.516], [1.029, 8.41, 13.712], [5.498, 1.942, 7.616], [7.436, 5.573, 11.891], [10.038, 1.061, 12.537], [3.582, 8.126, 9.679], [2.652, 6.896, 9.231], [7.872, 2.758, 16.14], [8.62, 5.064, 6.517], [3.021, 6.167, 7.823], [1.923, 11.592, 17.925], [5.295, 1.8, 12.061], [5.045, 8.428, 10.326], [0.747, 4.037, 13.41], [5.711, 6.997, 10.689], [0.29, 6.935, 13.867], [7.719, 5.761, 14.353], [2.45, 4.68, 5.614], [6.457, 4.384, 7.845], [3.416, 8.642, 6.078], [3.221, 0.674, 7.256], [7.781, 5.822, 9.27], [1.993, 8.897, 6.874], [6.089, 3.212, 6.794], [10.352, 6.944, 15.406], [8.752, 9.887, 7.139], [2.376, 6.126, 6.308], [6.188, 8.374, 7.628], [5.011, 3.895, 5.791], [3.964, 1.408, 9.688], [3.966, 4.832, 11.146], [3.876, 1.815, 11.27], [9.232, 0.253, 5.839], [7.976, 6.685, 13.021], [6.558, 5.415, 15.413], [0.744, 7.982, 7.4], [3.233, 3.182, 7.609], [9.786, 8.64, 7.311], [1.148, 7.513, 8.946], [7.53, 5.58, 7.632], [8.826, 3.444, 6.418], [0.48, 1.343, 7.457], [0.002, 1.269, 5.897], [3.533, 9.895, 5.047], [2.885, 5.748, 10.343], [3.462, 3.5, 6.01], [7.404, 2.807, 5.946], [4.726, 8.61, 7.011], [8.807, 0.345, 8.458], [3.287, 2.171, 5.103], [7.345, 8.146, 13.032], [3.953, 1.818, 8.158], [0.445, 3.515, 11.914], [2.821, 0.724, 5.65], [3.341, 3.356, 11.215], [9.991, 2.781, 5.49], [8.354, 2.858, 11.618], [9.069, 2.975, 7.96], [6.664, 5.75, 10.469], [6.768, 6.92, 7.21], [9.789, 1.638, 8.517], [0.836, 6.633, 6.47], [2.136, 2.409, 15.319], [7.237, 9.408, 6.965], [2.809, 0.882, 12.0], [10.304, 1.868, 10.017], [1.255, 5.618, 13.538], [3.229, 7.18, 5.396], [1.272, 0.677, 5.136], [9.584, 6.769, 12.806], [10.084, 3.55, 14.363], [6.08, 8.857, 9.15], [1.439, 6.232, 19.313], [9.487, 6.487, 19.89], [9.603, 9.931, 19.756], [10.678, 6.436, 23.47], [2.62, 6.442, 23.509], [8.188, 4.694, 21.701], [3.138, 2.753, 17.965], [1.472, 1.186, 23.09], [9.56, 2.917, 19.93], [10.715, 4.686, 21.512], [2.622, 9.935, 23.509], [7.111, 5.388, 16.927], [5.422, 6.448, 23.451], [0.508, 1.225, 19.419], [4.053, 9.94, 21.974], [10.759, 4.643, 19.482], [4.426, 8.385, 15.76], [4.38, 9.906, 19.828], [5.424, 2.947, 23.452], [1.608, 9.956, 19.751], [10.714, 8.188, 21.513], [5.463, 8.192, 21.492], [9.662, 1.324, 17.953], [6.827, 6.295, 19.422], [9.306, 6.444, 21.997], [7.072, 11.45, 17.716], [9.305, 2.944, 21.997], [1.473, 8.188, 23.091], [8.191, 8.196, 21.701], [6.713, 1.196, 23.084], [5.422, 9.945, 23.448], [3.042, 9.968, 18.222], [1.474, 4.687, 23.092], [2.934, 1.188, 21.691], [5.462, 4.691, 21.496], [2.934, 9.632, 16.143], [4.25, 5.364, 12.636], [4.335, 6.476, 19.814], [6.715, 4.695, 23.084], [1.58, 3.14, 19.296], [2.188, 3.371, 13.966], [7.862, 6.445, 23.514], [4.496, 1.134, 17.884], [2.937, 4.691, 21.694], [10.678, 9.944, 23.469], [8.471, 9.932, 17.961], [7.24, 8.25, 17.819], [2.624, 2.937, 23.509], [9.316, 10.048, 16.11], [6.715, 8.195, 23.081], [9.746, 8.104, 17.872], [4.545, 8.291, 17.758], [5.847, 8.204, 19.384], [8.35, 6.519, 18.091], [1.817, 8.323, 17.954], [4.054, 2.94, 21.977], [7.865, 2.947, 23.519], [8.187, 1.197, 21.702], [5.479, 4.697, 19.401], [7.862, 9.947, 23.515], [4.053, 6.443, 21.977], [5.808, 1.118, 19.388], [2.934, 8.191, 21.69], [9.305, 9.946, 21.995], [6.903, 9.919, 19.675], [1.779, 3.458, 16.562], [4.3, 2.926, 19.842], [5.461, 1.194, 21.496], [10.682, 2.937, 23.465], [10.713, 1.184, 21.51], [0.478, 8.182, 19.462], [8.39, 2.891, 17.984], [3.622, 5.123, 14.63], [1.196, 1.123, 14.942], [5.908, 1.578, 15.801], [7.206, 1.387, 13.977], [6.335, 10.056, 12.995], [9.236, 1.592, 14.842], [2.964, 6.932, 15.769], [5.781, 4.049, 14.885], [6.658, 3.251, 12.745], [9.437, 4.682, 17.973], [4.999, 9.449, 11.526], [5.428, 6.602, 15.308], [3.717, 2.235, 15.724], [4.209, 4.563, 17.798], [5.518, 4.566, 10.51], [5.453, 9.934, 14.967], [6.756, 3.104, 19.147], [3.052, 6.48, 17.953], [1.312, 10.516, 13.054], [0.67, 8.786, 16.05]]}, "notes_on_the_results": {"known_limit": "Where our DFT code holds a lanthanide's 4f shell in the core, it uses pslibrary's PAW files with an added f projector. That projector was set by agreement with VASP, so a repeat in VASP isn't wholly independent. "}, "run_times": ["melt and quench of 2 cells with the learned potential PET-MAD, 64 runs (164 atoms): 2,476 to 5,236 s each on 4 vCPUs (AMD EPYC, Intel Xeon).", "r²SCAN relaxation in VASP, 128 runs (164 atoms): 1,748 to 6,874 s each on 16 vCPUs (AMD EPYC, Intel Xeon).", "HSE06 single point in VASP, 4 runs (164 atoms): 1,313 to 2,103 s each on 16 vCPUs (AMD EPYC, Intel Xeon)."]}